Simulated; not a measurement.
{"material": "P2₁/c La₂Si₂O₇(001) on Fm-3m Pt(100)", "what": "A dielectric film's permittivity, and the inverse capacitance of its ideal interface, calculated in r²SCAN+rVV10", "check_against_measurements": "The interface capacitance from this method failed its check against measurements, so it is only an ideal, abrupt interface's and shouldn't be taken for a real device's. On six measured capacitors it did worse than guessing, being about 60 m²/F too low for two of amorphous Al₂O₃, for which sapphire stood in, and from 7 too low to 9 too high for the others. The permittivities were far better than guessing, but also missed the bars that were set beforehand: the static one through a few crystals with soft modes, and the electronic one narrowly.", "cell": {"method": "Both lattices are from r²SCAN+rVV10 in VASP, and the electrode is strained to fit the film. This is the pair's smallest fit, whose faces needn't be those that would grow. The learned potential PET-MAD, with D3's dispersion, relaxed 32 placings and chose the endings and how the two lie. r²SCAN+rVV10 in our DFT code then relaxed the stack to 0.01 eV/Å, within any symmetry that it nearly had, and with the electrode's last 3 Å held where that potential left it. The DFT runs have no spin. It wasn't searched for unstable modes, and nothing tests whether the two would react.", "film": {"bulk_lattice_lengths_A": [5.424, 8.746, 14.177], "atoms": 110, "thickness_between_outer_atoms_A": 32.9, "plane_at_the_interface_before_relaxing": "1 La and 2 O"}, "electrode": {"bulk_lattice_lengths_A": [3.935, 3.935, 3.935], "atoms": 30, "thickness_between_outer_atoms_A": 7.7, "plane_at_the_interface_before_relaxing": "6 Pt", "strain_in_the_plane": "+4.8% and −2.5%"}, "shortest_distance_across": "2.07 Å, from the electrode's Pt to the film's O"}, "definitions": "The permittivity is along the film's normal. For a film of thickness t, 1/C per area is t/(ε ε₀) plus this one interface's inverse capacitance, and a capacitor's other interface adds its own. t counts from where the film would begin if all its atoms had the density of its middle, and each Å by which that plane is moved into the film adds 11.29/ε m²/F. A negative value only means that the film acts thinner than t. The added oxide thickness is the same quantity in Å of SiO₂. The electrode's imperfect screening is included. A small part of that, the Fermi level's rise within its bands, was worked out from its levels outside the program. Here t counts from 1.76 Å above the electrode's highest atom. Our DFT code's own output counts t from the input's dielectric_boundary, midway between the two sides, and lacks that small part, so it prints another value.", "with_relaxed_ions": {"method": "r²SCAN+rVV10, on 5×3 k-points with 0.15 eV of Gaussian smearing. A charged sheet over the film draws in 3×10¹² electrons per cm², and the values come from a straight line through the potential's change in the film. The ions relax in its field, at 0 K, with the film free along its normal and in shear but clamped in its plane. Constant forces cancel those that the first relaxation left.", "program": "Our DFT code (PAW, 500 eV)", "known_error": "The permittivity was a median of 4% from measurements at room temperature, on 39 crystals, but four of the five measured above 30 came out 18 to 110% too high. The inverse capacitance failed its check, and in trials on about 40 stacks a thicker film, a tighter relaxation or an electrode's finer k-mesh moved it by up to 0.8 m²/F, but for one that then fell into another structure.", "errors_from_the_lines_bend_and_any_leak_alone": {"permittivity": 0.02, "inverse_capacitance_m2_per_F": 0.03}, "static_permittivity": 10.8, "inverse_interface_capacitance_m2_per_F": 2.4, "added_oxide_thickness_A": 0.8}, "with_frozen_ions": {"method": "r²SCAN+rVV10, on 5×3 k-points with 0.15 eV of Gaussian smearing. A charged sheet over the film draws in 3×10¹² electrons per cm², and the values come from a straight line through the potential's change in the film. The ions are frozen.", "program": "Our DFT code (PAW, 500 eV)", "known_error": "The permittivity was 5% too high on average, against 36 measured crystals. This inverse capacitance wasn't compared with measurements. A k-mesh twice as fine moved it by up to 0.3 m²/F on ten electrodes. VASP repeated it within 0.5 on five of the six stacks that had a value in both codes.", "errors_from_the_lines_bend_and_any_leak_alone": {"permittivity": 0.001, "inverse_capacitance_m2_per_F": 0.02}, "electronic_permittivity": 3.27, "inverse_interface_capacitance_m2_per_F": 3.0, "added_oxide_thickness_A": 1.0}, "bulk_crystal": {"method": "The dielectric response of the film's bulk crystal in r²SCAN+rVV10, along the film's normal, at 0 K and in a fixed cell", "program": "our DFT code", "known_error": "Against measurements, the electronic value was 5% too high on average (41 crystals). The static one was a median of 5% off (43), but up to 60% too high where a mode is soft, and over three times too high in rutile.", "warnings": ["Some of these results are doubtful; see the notes after them."], "pressure_at_this_lattice_GPa": -0.1, "static_permittivity": 10.7, "electronic_permittivity": 3.27, "notes_on_the_results": {"warnings": ["The static dielectric tensor may be off by 0.1% because a polar mode is soft. Rerun with .accuracy('high') and without any SCF tolerance, then compare the two tensors."]}}, "structure": {"about": "As relaxed above. The first 110 atoms are the film's.", "cell_in_the_plane_A": [[5.424, 0.0], [0.0, 8.746]], "symbols": "O O La Si O O La O O O Si Si O O O La O O Si La O O O O La Si O O La O O O Si Si O O O La O O Si La O O O O La Si O O La O O O Si Si O O O La O O Si La O O O O La Si O O La O O O Si Si O O O La O O Si La O O O O La Si O O La O O O Si Si O O O La O O Si La O O Pt Pt Pt Pt Pt Pt Pt Pt Pt Pt Pt Pt Pt Pt Pt Pt Pt Pt Pt Pt Pt Pt Pt Pt Pt Pt Pt Pt Pt Pt", "positions_A": "0.72 4.15 47.52; 3.77 3.49 48.55; 2.02 2.48 47.59; 4.55 4.38 47.45; 4.13 5.92 47.33; 1.37 7.14 46.12; 4.43 7.65 46.04; 0.30 1.42 46.08; 4.01 3.61 46.02; 3.15 1.19 45.78; 4.44 2.16 45.40; 1.59 6.72 44.59; 2.97 7.41 44.05; 1.54 5.15 44.20; 0.34 7.50 43.84; 1.57 0.98 43.82; 4.72 2.14 43.82; 2.07 2.95 42.78; 1.69 4.51 42.69; 4.32 7.14 41.90; 2.92 5.15 41.84; 0.34 4.75 41.81; 2.87 0.43 41.63; 0.27 0.81 41.60; 4.27 2.78 41.50; 1.50 0.15 40.77; 1.17 7.32 40.71; 3.98 6.38 39.63; 1.60 5.36 39.61; 2.87 3.15 39.47; 1.63 0.75 39.26; 0.28 3.09 39.25; 1.63 2.30 38.79; 4.20 6.52 38.05; 0.14 5.73 37.59; 4.20 8.07 37.58; 2.96 5.67 37.39; 4.23 3.45 37.25; 1.87 2.42 37.21; 4.69 1.51 36.14; 4.34 8.69 36.08; 1.56 6.05 35.37; 0.15 8.04 35.26; 2.97 8.44 35.22; 0.09 4.06 35.06; 2.92 3.66 35.03; 1.50 1.69 34.91; 4.15 4.32 34.21; 3.80 5.89 34.16; 1.18 6.77 33.08; 4.26 7.82 33.03; 0.10 1.30 32.89; 4.29 3.70 32.70; 2.94 1.36 32.68; 4.29 2.16 32.22; 1.43 6.65 31.50; 2.78 7.44 31.04; 1.43 5.10 31.02; 0.19 7.50 30.82; 1.46 0.98 30.69; 4.54 2.04 30.64; 1.92 2.92 29.56; 1.57 4.49 29.52; 4.21 7.12 28.81; 2.80 5.15 28.70; 0.21 4.75 28.66; 2.75 0.37 28.50; 0.15 0.77 28.46; 4.16 2.75 28.34; 1.38 0.12 27.64; 1.03 7.30 27.58; 3.86 6.36 26.53; 1.49 5.35 26.47; 2.76 3.14 26.33; 1.52 0.74 26.14; 0.16 3.08 26.12; 1.52 2.29 25.66; 4.09 6.51 24.94; 0.01 5.72 24.46; 4.10 8.07 24.51; 2.85 5.68 24.26; 4.11 3.46 24.11; 1.75 2.43 24.08; 4.56 1.50 23.04; 4.22 8.67 23.00; 1.45 6.03 22.24; 0.02 8.01 22.17; 2.86 8.40 22.14; 5.40 4.04 21.87; 2.81 3.66 21.88; 1.38 1.68 21.80; 4.03 4.28 21.01; 3.68 5.85 20.94; 1.10 6.86 20.00; 4.14 7.86 19.97; 5.39 1.33 19.83; 4.13 3.65 19.50; 2.75 1.36 19.64; 4.11 2.08 19.08; 1.32 6.72 18.42; 2.66 7.53 17.94; 1.33 5.17 17.96; 0.10 7.59 17.76; 1.30 1.14 17.61; 4.30 1.67 17.55; 1.48 2.99 16.47; 1.32 4.56 16.44; 4.04 7.04 15.97; 2.53 5.33 15.67; 5.37 5.13 15.75; 2.63 8.07 6.00; 3.98 6.61 7.88; 2.62 8.03 9.79; 3.98 6.56 11.81; 2.61 8.18 13.55; 2.63 5.16 6.00; 3.98 3.70 7.88; 2.62 5.19 9.80; 3.97 3.68 11.67; 2.62 4.82 13.66; 2.63 2.24 6.00; 3.98 0.78 7.88; 2.63 2.27 9.73; 3.98 0.79 11.60; 2.62 2.10 13.60; 5.34 8.07 6.00; 1.27 6.61 7.88; 5.34 8.03 9.80; 1.27 6.54 11.82; 5.35 8.16 13.54; 5.34 5.16 6.00; 1.27 3.70 7.88; 5.33 5.18 9.80; 1.26 3.67 11.65; 5.32 4.78 13.70; 5.34 2.24 6.00; 1.27 0.78 7.88; 5.33 2.26 9.73; 1.27 0.81 11.58; 5.33 2.09 13.59"}, "run_times": ["structure search with the learned potential PET-MAD and D3 (140 atoms): 421 s on 16 vCPUs (AMD EPYC).", "r²SCAN+rVV10 relaxation of the stack in our DFT code (140 atoms): 1,179 s on 16 vCPUs (AMD EPYC).", "r²SCAN+rVV10 gating of the stack with frozen ions in our DFT code (140 atoms): 671 s on 32 vCPUs (AMD EPYC).", "r²SCAN+rVV10 gating of the stack with relaxed ions in our DFT code (140 atoms): 2,756 s on 60 vCPUs (Intel Xeon).", "r²SCAN+rVV10 dielectric response of the bulk crystal in our DFT code (44 atoms): 197 s on 32 vCPUs (AMD EPYC)."]}